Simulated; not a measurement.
{"formula": "Na4Cu(P3O9)2·4H2O", "space_group": "P-1", "property": "magnetic ground state among collinear orders", "method": {"name": "r²SCAN+U (U = 3 eV on Cu)", "program": "dft", "known_error": "It can choose the wrong order, or give one to a crystal that really has none, and on three antiferromagnets of divalent Cu in our tests, r²SCAN with a U made the strongest coupling 1.3 to 1.9 times the measured one. Its competing phases and elements may have used one too. Put on one zero, their energies agreed within 0.13 meV per atom in nine of ten, but about one magnetic run in fifty ended in another state."}, "notes": ["The moments are spins alone, and a site's is that within a sphere whose radius is about 0.4 of its atom's shortest bond.", "A label such as O2 counts that element's sites, in the structure's order.", "In our tests on ten oxides and oxychlorides of divalent Cu, the gap in r²SCAN with a U missed measured ones by 0.4 eV on average, and was from 1.0 too narrow to 0.4 too wide."], "caution": "Some of these results are doubtful; see the notes after them.", "values": {"magnetic_order": "ferromagnetic", "kind_of_order_is_decided_in_this_method": false, "net_moment_μB_per_formula_unit": 1.0, "magnetisation_T": 0.026, "site_moments_μB": {"Cu": 0.79, "O2": 0.03}}, "structure": {"cell": {"a": 7.038, "b": 7.82, "c": 8.345, "alpha": 85.16, "beta": 77.88, "gamma": 82.32}, "sites": [["Na", "2i", 0.102, 0.3203, 0.5893], ["Na", "2i", 0.3471, 0.422, 0.2022], ["Cu", "1a", 0, 0, 0], ["H", "2i", 0.042, 0.5866, 0.8347], ["H", "2i", 0.0516, 0.3932, 0.892], ["H", "2i", 0.2457, 0.788, 0.8084], ["H", "2i", 0.2622, 0.7525, 0.9917], ["P", "2i", 0.2122, 0.0154, 0.2949], ["P", "2i", 0.3436, 0.7122, 0.488], ["P", "2i", 0.442, 0.2084, 0.8402], ["O", "2i", 0.013, 0.5184, 0.174], ["O", "2i", 0.0708, 0.9343, 0.2213], ["O", "2i", 0.166, 0.7914, 0.9213], ["O", "2i", 0.1746, 0.2001, 0.3296], ["O", "2i", 0.2257, 0.5848, 0.4452], ["O", "2i", 0.236, 0.906, 0.4628], ["O", "2i", 0.2347, 0.1844, 0.9067], ["O", "2i", 0.3998, 0.6993, 0.6504], ["O", "2i", 0.4296, 0.9778, 0.1836], ["O", "2i", 0.4562, 0.2799, 0.6502], ["O", "2i", 0.4617, 0.6785, 0.0734]], "relaxed_in": "r²SCAN+U (U = 3 eV on Cu)", "starting_structure": "a measured one from the Crystallography Open Database"}, "ground_state": {"method": "r²SCAN+U", "program": "dft", "energy_above_hull_meV_per_atom": 24}, "notes_on_the_results": {"notes": ["The magnetic order is undecided, since the lowest states are too close to rank with confidence. One of them has opposed spins and no net moment, and the values are for another. The spins lie 7.0 Å or more apart and hardly couple, so they would be paramagnetic at all but the lowest temperatures.", "This is the lowest state found from nine collinear starts. With the full k-points, and relaxed only where that promised a gain, the best other state, in which the share of Cu–Cu pairs that are opposed is all at 7.04 Å, none at 7.82 Å and none at 8.34 Å, lies within 0.1 meV per Cu of it.", "The electrons with a U may settle in several states, and this is the lowest that a search found in this cell."]}}